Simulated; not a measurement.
{"formula": "Co10Ge3O16", "space_group": "R-3m", "property": "a calculation that gave no result", "of": {"calculation": "a slab", "settings": {"faces": 3, "most_electrons": 3000, "hybrid_electrons": 1650, "states": true, "thickness": 12, "hybrid": true}, "face": "(1 0 -1 7)", "cut": "2 of 2"}, "method": {"name": "a slab, for the crystal as relaxed in r²SCAN+U (U = 2.3 eV on Co)", "program": "dft"}, "notes": ["The remaining notes are on the crystal's structure and ground state.", "In our tests on oxides, the gap in r²SCAN with a U missed measured ones by 0.5 eV on average, and was about as often too wide as too narrow.", "r²SCAN+U can choose the wrong magnetic order, or give one to a crystal that really has none."], "structure": {"cell": {"a": 5.961, "c": 28.994}, "sites": [["Co", "3a", 0, 0, 0], ["Co", "9d", 0.5, 0, 0.5], ["Co", "18h", 0.1633, 0.8367, 0.5853], ["Ge", "3b", 0, 0, 0.5], ["Ge", "6c", 0, 0, 0.311], ["O", "6c", 0, 0, 0.1236], ["O", "6c", 0, 0, 0.3727], ["O", "18h", 0.1496, 0.8504, 0.4622], ["O", "18h", 0.1639, 0.8361, 0.7079]], "relaxed_in": "r²SCAN+U (U = 2.3 eV on Co)", "starting_structure": "a measured one from the Crystallography Open Database"}, "ground_state": {"method": "r²SCAN+U", "program": "dft", "energy_above_hull_meV_per_atom": 0, "magnetic_order": "ferrimagnetic"}, "notes_on_the_results": {"notes": ["The slab of (1 0 -1 7) gave no values. A run needed more time or memory than it was given."]}, "run_times": {"this_calculation": ["The learned potential PET-OMat, first guess at the structure, which DFT may not use (29 atoms): 16 s on 4 vCPUs (AMD EPYC).", "The learned potential PET-OMat, screening and relaxations of candidate slabs, 6 runs: from 9 s (at most 96 atoms) to 5.8 min (at most 188 atoms, 7 faces) on 16 vCPUs (AMD EPYC), summing to 13 min.", "r²SCAN+U single point, 16 runs (spin-polarised): from 13 s (29 atoms, 48 k-points) to 17 min (116 atoms, 8 k-points, cell with vacuum) on 16 vCPUs, summing to 1.9 h.", "r²SCAN+U single point, 4 runs (spin-polarised, cell with vacuum): from 37 min (87 atoms, 100 k-points) to 82 min (116 atoms, 60 k-points) on 32 vCPUs, summing to 3.6 h.", "r²SCAN+U relaxation in a fixed cell, 5 runs (spin-polarised): from 3.4 min (29 atoms, 48 k-points, 5 steps) to 21 min (87 atoms, 6 k-points, cell with vacuum, 16 steps) on 16 vCPUs, summing to 49 min.", "r²SCAN+U single point, with its SCF unconverged, 4 runs (174 atoms, 8 k-points, spin-polarised, cell with vacuum): 2.2 to 4.3 h each on 32 vCPUs (Intel Xeon), summing to 13 h.", "r²SCAN+U single point, out of memory, 2 runs (174 atoms, 8 k-points, spin-polarised, cell with vacuum): 16 to 38 s each on 32 vCPUs.", "r²SCAN+U single point with band energies (29 atoms, 24 k-points, bands at 1 k-point, spin-polarised): 19 s on 4 vCPUs (AMD EPYC).", "HSE06 single point with band energies (29 atoms, 24 k-points, bands at 1 k-point, spin-polarised): 4.2 min on 16 vCPUs (Intel Xeon).", "Together these used 571 vCPU-hours."]}}